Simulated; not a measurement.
{"material": "monolayer ZrS₂ on Fe(110)", "family": "contacts to monolayer semiconductors", "design": {"channel": "ZrS2", "contact": "Fe", "face": null}, "system": "monolayer ZrS₂ on Fe(110)", "channel": "ZrS₂", "contact": "Fe", "contact_structure": "bcc", "contact_face": "(110)", "method": "One unstrained sheet on a slab of the contact, relaxed in r²SCAN+rVV10 by our DFT code, with 0.1 eV of Gaussian smearing, from a structure that the learned potential PET-MAD had chosen and relaxed. The free sheet's HSE06 band edges, with spin–orbit shifts from r²SCAN in VASP, are placed by the electrostatic potential at the sheet's innermost atoms. The values are the cells' weighted mean.", "check_against_measurements": {"summary": "Against published spectra of 18 monolayers on clean conductors (such as those of Bruix et al.), hole barriers were 0.20 eV off (root mean square, and 0.64 at worst), and the change from one channel to another 0.13 eV off, while three monolayer transistors' electron barriers (Xing et al. and Liu et al.) were 0.16 to 0.63 eV under the calculated ones. The change from one contact to another is much less sure: in those spectra it was 0.23 eV off, no better than predicting no change (0.20), and in devices, mostly of thicker flakes that were calculated as one sheet, it was 0.34 eV off against 0.42, a gain that rests on one laboratory's series, with only 5 of 14 large calculated changes measured at half their size or more. One more measured contact gave no result, as its relaxation didn't settle. A later comparison, with one spectrum each of MoSSe, WSSe, PtTe₂, phosphorene, arsenene and PbI₂ (such as that of Sakano et al.), was worse: their hole barriers were 0.38 eV off (0.73 for phosphorene), and a change of channel 0.41 eV, against 0.73 for predicting none. Beyond those, only the dichalcogenides of Mo and W, PtSe₂, InSe and GaSe were compared. The other properties, the metallic compounds and most of the other contacts weren't.", "properties": {"electron barrier": {"bar": "missed, with an error of 0.23 eV in a change of contact in spectra, against 0.20 for predicting no change, though it met the bar in devices and, over all the spectra, for a change of channel", "least_change_taken_as_resolved": "0.45 eV"}, "hole barrier": {"bar": "missed, with an error of 0.23 eV in a change of contact in spectra, against 0.20 for predicting no change, though it met the bar in devices and, over all the spectra, for a change of channel", "least_change_taken_as_resolved": "0.45 eV"}}, "failed": {"a barrier's change between two contacts, against spectra": "an error in a change of 0.23 eV, against a bar of 0.40 and 0.20 for predicting no change, though it beat that against devices"}}, "limits": "This is an ideal, clean and static contact to an undoped sheet, unlike a metal that is evaporated straight onto one. The free sheet's edges are moved rigidly, which leaves out the contact's screening of the gap and the mixing of their states. Barriers read from transistors can be far lower. Only pure Fe, Co and Ni have spin, and no charge density wave is looked for. The sheet can shift one thin slab's work function by up to about 0.3 eV.", "caution": "Some of these results are doubtful; see the notes after them.", "definitions": "The electron barrier is the sheet's conduction edge less the Fermi level, and the hole barrier the Fermi level less its valence edge. The spacing is between the two facing planes of atoms. The work of separation parts the two without letting either relax.", "free_sheet": {"structure": "1T", "lattice_A": [3.678, 3.678], "ionisation_energy_eV": 7.059, "electron_affinity_eV": 5.073}, "values": {"electron_barrier_eV": 0.475, "hole_barrier_eV": 1.511, "work_function_of_slab_underside_eV": 4.927, "vacuum_level_change_on_adding_sheet_eV": 0.212, "rigid_work_of_separation_J_per_m2": 2.06, "spacing_between_outer_planes_A": 1.865}, "cells": [{"contact_thickness": "5 planes", "contact_strains": [0.0353, -0.0196], "area_A2": 46.86, "weight": 0.5, "values": {"electron_barrier_eV": 0.534, "hole_barrier_eV": 1.452, "work_function_of_slab_underside_eV": 4.923, "vacuum_level_change_on_adding_sheet_eV": 0.246, "rigid_work_of_separation_J_per_m2": 2.066, "spacing_between_outer_planes_A": 1.879}, "largest_force_eV_per_A": 0.021, "structure_from_learned_potential": {"cell_A": [[-0.0, 6.371, 0.0], [-7.356, 0.0, 0.0], [0.0, 0.0, 25.91]], "symbols": ["Zr", "S", "S", "Zr", "S", "S", "Zr", "S", "S", "Zr", "S", "S", "Fe", "Fe", "Fe", "Fe", "Fe", "Fe", "Fe", "Fe", "Fe", "Fe", "Fe", "Fe", "Fe", "Fe", "Fe", "Fe", "Fe", "Fe", "Fe", "Fe", "Fe", "Fe", "Fe", "Fe", "Fe", "Fe", "Fe", "Fe", "Fe", "Fe", "Fe", "Fe", "Fe", "Fe", "Fe", "Fe", "Fe", "Fe", "Fe", "Fe"], "positions_A": [[-4.878, -0.17, 17.644], [-5.078, 2.017, 18.849], [-3.141, 1.074, 15.906], [-6.831, 3.019, 16.973], [-6.827, 5.057, 18.669], [-4.729, 4.12, 16.071], [-1.182, -0.111, 17.152], [-1.086, 1.934, 18.718], [0.862, 0.671, 15.84], [-3.088, 3.019, 17.714], [-2.927, 5.236, 18.91], [-1.548, 4.073, 15.912], [0.009, -0.562, 14.186], [-0.526, 3.422, 14.137], [-1.777, 1.062, 14.113], [-2.448, 5.038, 14.102], [-3.676, 2.65, 14.137], [-4.241, 0.265, 14.121], [-5.386, 4.323, 14.036], [-6.232, 1.879, 14.096], [-5.977, 0.398, 12.335], [-6.896, 4.38, 12.335], [-0.46, 1.991, 12.335], [-1.379, 5.972, 12.335], [-2.299, 3.584, 12.335], [-3.218, 1.194, 12.335], [-4.138, 5.176, 12.335], [-5.057, 2.787, 12.335], [-4.598, 0.796, 10.492], [-5.517, 4.778, 10.492], [-6.437, 2.389, 10.492], [0.0, 0.0, 10.492], [-0.92, 3.982, 10.492], [-1.839, 1.593, 10.492], [-2.759, 5.574, 10.492], [-3.678, 3.185, 10.492], [-3.218, 1.194, 8.697], [-4.138, 5.176, 8.697], [-5.057, 2.787, 8.697], [-5.977, 0.398, 8.697], [-6.896, 4.38, 8.697], [-0.46, 1.991, 8.697], [-1.379, 5.972, 8.697], [-2.299, 3.584, 8.697], [-1.839, 1.593, 7.0], [-2.759, 5.574, 7.0], [-3.678, 3.185, 7.0], [-4.598, 0.796, 7.0], [-5.517, 4.778, 7.0], [-6.437, 2.389, 7.0], [0.0, 0.0, 7.0], [-0.92, 3.982, 7.0]]}, "structure_after_dft": {"cell_A": [[-0.0, 6.371, 0.0], [-7.356, 0.0, 0.0], [0.0, 0.0, 25.91]], "symbols": ["Zr", "S", "S", "Zr", "S", "S", "Zr", "S", "S", "Zr", "S", "S", "Fe", "Fe", "Fe", "Fe", "Fe", "Fe", "Fe", "Fe", "Fe", "Fe", "Fe", "Fe", "Fe", "Fe", "Fe", "Fe", "Fe", "Fe", "Fe", "Fe", "Fe", "Fe", "Fe", "Fe", "Fe", "Fe", "Fe", "Fe", "Fe", "Fe", "Fe", "Fe", "Fe", "Fe", "Fe", "Fe", "Fe", "Fe", "Fe", "Fe"], "positions_A": [[-5.126, -0.055, 17.951], [-5.326, 2.107, 19.228], [-3.366, 1.186, 16.242], [-7.127, 3.221, 17.431], [-7.066, 5.254, 19.041], [-4.986, 4.175, 16.462], [-1.386, 0.043, 17.438], [-1.363, 2.049, 19.095], [0.671, 1.019, 16.203], [-3.364, 3.186, 18.179], [-3.173, 5.42, 19.255], [-1.891, 4.17, 16.302], [-0.032, -0.019, 14.37], [-0.852, 4.003, 14.37], [-1.813, 1.592, 14.47], [-2.71, 5.601, 14.476], [-3.692, 3.185, 14.51], [-4.654, 0.758, 14.398], [-5.556, 4.744, 14.391], [-6.436, 2.411, 14.398], [-5.977, 0.398, 12.417], [-6.896, 4.38, 12.417], [-0.46, 1.991, 12.417], [-1.379, 5.972, 12.417], [-2.299, 3.584, 12.417], [-3.218, 1.194, 12.417], [-4.138, 5.176, 12.417], [-5.057, 2.787, 12.417], [-4.598, 0.796, 10.416], [-5.517, 4.778, 10.416], [-6.437, 2.389, 10.416], [0.0, 0.0, 10.416], [-0.92, 3.982, 10.416], [-1.839, 1.593, 10.416], [-2.759, 5.574, 10.416], [-3.678, 3.185, 10.416], [-3.218, 1.194, 8.406], [-4.138, 5.176, 8.406], [-5.057, 2.787, 8.406], [-5.977, 0.398, 8.406], [-6.896, 4.38, 8.406], [-0.46, 1.991, 8.406], [-1.379, 5.972, 8.406], [-2.299, 3.584, 8.406], [-1.839, 1.593, 6.438], [-2.759, 5.574, 6.438], [-3.678, 3.185, 6.438], [-4.598, 0.796, 6.438], [-5.517, 4.778, 6.438], [-6.437, 2.389, 6.438], [0.0, 0.0, 6.438], [-0.92, 3.982, 6.438]]}}, {"contact_thickness": "6 planes", "contact_strains": [0.0353, -0.0196], "area_A2": 46.86, "weight": 0.5, "values": {"electron_barrier_eV": 0.416, "hole_barrier_eV": 1.57, "work_function_of_slab_underside_eV": 4.931, "vacuum_level_change_on_adding_sheet_eV": 0.178, "rigid_work_of_separation_J_per_m2": 2.055, "spacing_between_outer_planes_A": 1.852}, "largest_force_eV_per_A": 0.027, "structure_from_learned_potential": {"cell_A": [[-0.0, 6.371, 0.0], [-7.356, 0.0, 0.0], [0.0, 0.0, 27.535]], "symbols": ["Zr", "S", "S", "Zr", "S", "S", "Zr", "S", "S", "Zr", "S", "S", "Fe", "Fe", "Fe", "Fe", "Fe", "Fe", "Fe", "Fe", "Fe", "Fe", "Fe", "Fe", "Fe", "Fe", "Fe", "Fe", "Fe", "Fe", "Fe", "Fe", "Fe", "Fe", "Fe", "Fe", "Fe", "Fe", "Fe", "Fe", "Fe", "Fe", "Fe", "Fe", "Fe", "Fe", "Fe", "Fe", "Fe", "Fe", "Fe", "Fe", "Fe", "Fe", "Fe", "Fe", "Fe", "Fe", "Fe", "Fe"], "positions_A": [[-6.581, 4.663, 18.545], [-6.687, 6.65, 20.351], [-4.576, 6.089, 17.664], [-8.45, 7.922, 18.946], [-8.302, 10.075, 20.238], [-6.374, 8.598, 17.728], [-2.764, 4.736, 18.804], [-2.729, 6.727, 20.535], [-1.201, 5.993, 17.136], [-4.695, 7.889, 19.536], [-4.748, 10.233, 20.303], [-3.119, 8.892, 17.678], [0.163, 0.924, 16.118], [-1.053, 4.278, 15.9], [-2.078, 1.95, 15.833], [-3.1, 5.989, 16.002], [-3.742, 3.702, 15.877], [-4.713, 1.421, 15.882], [-5.557, 5.444, 15.878], [-6.246, 3.254, 15.899], [-5.977, 0.398, 14.095], [-6.896, 4.38, 14.095], [-0.46, 1.991, 14.095], [-1.379, 5.972, 14.095], [-2.299, 3.584, 14.095], [-3.218, 1.194, 14.095], [-4.138, 5.176, 14.095], [-5.057, 2.787, 14.095], [-4.598, 0.796, 12.293], [-5.517, 4.778, 12.293], [-6.437, 2.389, 12.293], [0.0, 0.0, 12.293], [-0.92, 3.982, 12.293], [-1.839, 1.593, 12.293], [-2.759, 5.574, 12.293], [-3.678, 3.185, 12.293], [-3.218, 1.194, 10.495], [-4.138, 5.176, 10.495], [-5.057, 2.787, 10.495], [-5.977, 0.398, 10.495], [-6.896, 4.38, 10.495], [-0.46, 1.991, 10.495], [-1.379, 5.972, 10.495], [-2.299, 3.584, 10.495], [-1.839, 1.593, 8.697], [-2.759, 5.574, 8.697], [-3.678, 3.185, 8.697], [-4.598, 0.796, 8.697], [-5.517, 4.778, 8.697], [-6.437, 2.389, 8.697], [0.0, 0.0, 8.697], [-0.92, 3.982, 8.697], [-0.46, 1.991, 7.0], [-1.379, 5.972, 7.0], [-2.299, 3.584, 7.0], [-3.218, 1.194, 7.0], [-4.138, 5.176, 7.0], [-5.057, 2.787, 7.0], [-5.977, 0.398, 7.0], [-6.896, 4.38, 7.0]]}, "structure_after_dft": {"cell_A": [[-0.0, 6.371, 0.0], [-7.356, 0.0, 0.0], [0.0, 0.0, 27.535]], "symbols": ["Zr", "S", "S", "Zr", "S", "S", "Zr", "S", "S", "Zr", "S", "S", "Fe", "Fe", "Fe", "Fe", "Fe", "Fe", "Fe", "Fe", "Fe", "Fe", "Fe", "Fe", "Fe", "Fe", "Fe", "Fe", "Fe", "Fe", "Fe", "Fe", "Fe", "Fe", "Fe", "Fe", "Fe", "Fe", "Fe", "Fe", "Fe", "Fe", "Fe", "Fe", "Fe", "Fe", "Fe", "Fe", "Fe", "Fe", "Fe", "Fe", "Fe", "Fe", "Fe", "Fe", "Fe", "Fe", "Fe", "Fe"], "positions_A": [[-6.439, 3.952, 19.117], [-6.468, 5.938, 20.978], [-4.412, 5.211, 18.039], [-8.268, 7.172, 19.718], [-8.161, 9.377, 20.886], [-6.318, 7.909, 18.179], [-2.726, 4.006, 19.62], [-2.72, 6.068, 21.168], [-1.067, 5.244, 18.075], [-4.596, 7.218, 19.933], [-4.692, 9.457, 20.96], [-2.905, 8.209, 18.208], [0.005, 0.027, 16.342], [-0.891, 3.941, 16.258], [-1.828, 1.608, 16.207], [-2.744, 5.523, 16.272], [-3.678, 3.2, 16.337], [-4.58, 0.8, 16.394], [-5.561, 4.748, 16.192], [-6.418, 2.426, 16.189], [-5.977, 0.398, 14.267], [-6.896, 4.38, 14.267], [-0.46, 1.991, 14.267], [-1.379, 5.972, 14.267], [-2.299, 3.584, 14.267], [-3.218, 1.194, 14.267], [-4.138, 5.176, 14.267], [-5.057, 2.787, 14.267], [-4.598, 0.796, 12.263], [-5.517, 4.778, 12.263], [-6.437, 2.389, 12.263], [0.0, 0.0, 12.263], [-0.92, 3.982, 12.263], [-1.839, 1.593, 12.263], [-2.759, 5.574, 12.263], [-3.678, 3.185, 12.263], [-3.218, 1.194, 10.26], [-4.138, 5.176, 10.26], [-5.057, 2.787, 10.26], [-5.977, 0.398, 10.26], [-6.896, 4.38, 10.26], [-0.46, 1.991, 10.26], [-1.379, 5.972, 10.26], [-2.299, 3.584, 10.26], [-1.839, 1.593, 8.254], [-2.759, 5.574, 8.254], [-3.678, 3.185, 8.254], [-4.598, 0.796, 8.254], [-5.517, 4.778, 8.254], [-6.437, 2.389, 8.254], [0.0, 0.0, 8.254], [-0.92, 3.982, 8.254], [-0.46, 1.991, 6.282], [-1.379, 5.972, 6.282], [-2.299, 3.584, 6.282], [-3.218, 1.194, 6.282], [-4.138, 5.176, 6.282], [-5.057, 2.787, 6.282], [-5.977, 0.398, 6.282], [-6.896, 4.38, 6.282]]}}], "notes_on_the_results": {"notes": ["the sheet is bound by over 2 J/m², so mixed states probably fill its gap, and the barriers only say where the free sheet's edges would lie"]}, "run_times": ["starting structure from the learned potential PET-MAD, 2 runs (52 to 60 atoms): 45 to 53 s each on 16 vCPUs (AMD EPYC, Intel Xeon).", "r²SCAN+rVV10 relaxation in our DFT code, 2 runs (52 to 60 atoms): 1,350 to 1,783 s each on 60 vCPUs (AMD EPYC, Intel Xeon).", "r²SCAN+rVV10 single point in our DFT code, 2 runs (52 to 60 atoms): 424 to 711 s each on 60 vCPUs (AMD EPYC, Intel Xeon).", "r²SCAN+rVV10 single points on the whole and its two parts in our DFT code, 2 runs (52 to 60 atoms): 172 to 268 s each on 60 vCPUs (AMD EPYC)."]}